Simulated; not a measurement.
{"material": "amorphous Si₉₁B₉ oxide", "family": "silicate glasses and oxynitrides", "design": {"base": "Si", "second": "B", "second_percent": 9, "third": null, "third_percent": 0, "fourth": null, "fourth_percent": 0, "nitrogen": 0}, "nominal_atomic_percent": {"B": 3.05, "O": 66.16, "Si": 30.8}, "method": "One cell of this glass, which learned potentials quenched from the melt and DFT then relaxed. One cell's values scatter about the glass's. Springs kept the hot anions from pairing. So fast a quench leaves more disorder than a real glass has, and the composition may really crystallise or unmix. VASP then calculated the cells in r²SCAN+rVV10 at one k-point, without spin. A cell counts as relaxed if no force is over 0.15 eV/Å. A learned potential proposes how the ions follow a strain or a field, and directions in which it slides are pinned. That can leave one cell's modulus a fifth too high. The moduli are Voigt's averages, an upper bound. Neighbours are counted within 1.32 times the cation's usual distance to its three nearest anions, and their means are over the cations. The mean bond length averages each kind of bond's median. The formation energy is from the elements' crystals and molecules, whose runs had their own cutoff and k-meshes, with no correction. The electrons' responses are plain r²SCAN's. The spectrum is of independent electrons on a finer mesh, with the empty bands raised by HSE06's shift. Tauc's line is fitted where α is 30,000 to 200,000 per cm, and no gap is given where it ends well below the cells' lowest transitions. The index is at 633 nm, from ε∞ in a finite field, with that spectrum's dispersion.", "check_against_measurements": {"summary": "Against measurements on dense films and bulk glasses of oxides and oxynitrides, this method's mean error, and its root-mean-square error in a change, were: density 1% low and 5% (45 cases); Young's modulus 18% low and 21% (29 cases); index 1% high and 3% (34 cases); dielectric constant κ 3% low and 37% (76 cases); Tauc gap 13% low and 23% (31 cases, and 1 with no value). Over amorphous materials of all sorts, they were 1% high and 2% for 50 bond lengths, and 1% high and 13% for 53 coordination numbers. No formation energy or thermal conductivity was compared.", "properties": {"density": {"bar": "met", "least_change_taken_as_resolved": "12%"}, "Young's modulus": {"bar": "missed, with an error in a change of 21% (23% among films), against a bar of 11% and 64% for predicting no change", "least_change_taken_as_resolved": "26%"}, "refractive index": {"bar": "missed, with an error in a change of 4.1% among films, against a bar of 3.5% and 19% for predicting no change", "least_change_taken_as_resolved": "7%"}, "dielectric constant κ": {"bar": "missed, with an error in a change of 37% (45% among films), against a bar of 15% and 90% for predicting no change", "least_change_taken_as_resolved": "57%"}, "Tauc gap": {"bar": "missed, with an error in a change of 23%, against a bar of 9% and 39% for predicting no change", "least_change_taken_as_resolved": "26%"}, "mean bond length": {"bar": "missed, with an error in a change of 2.7% among films, against a bar of 2% and 22% for predicting no change", "least_change_taken_as_resolved": "4%"}, "mean coordination number": {"bar": "missed, with an error in a change of 13% (15% among films), against a bar of 10% and 69% for predicting no change", "least_change_taken_as_resolved": "17%"}}}, "atoms_in_the_cell": {"B": 4, "O": 66, "Si": 30}, "density_g_per_cm3": 2.065, "youngs_modulus_gpa": 60.608, "mean_coordination": 3.882, "mean_bond_length_angstrom": 1.596, "formation_energy_ev_per_atom": -2.934, "bulk_modulus_gpa": 36.841, "shear_modulus_gpa": 24.722, "failures": [], "structure_from_the_learned_potential": {"cubic_cell_side_angstrom": 11.606, "positions_angstrom": {"B": [[2.619, 3.588, 6.108], [11.286, 2.631, 8.57], [6.516, 5.137, 0.346], [3.523, 8.649, 5.387]], "O": [[3.055, 4.851, 5.916], [6.085, 5.371, 1.628], [8.309, 10.722, 2.062], [4.035, 9.459, 4.43], [3.373, 7.313, 5.144], [0.445, 1.237, 6.513], [7.023, 3.942, 3.65], [2.684, 0.669, 5.696], [6.717, 6.395, 8.518], [10.484, 6.228, 11.563], [7.139, 1.374, 7.275], [8.011, 1.534, 3.149], [9.884, 10.016, 10.417], [8.675, 8.042, 0.314], [1.945, 7.371, 8.073], [4.523, 7.744, 8.291], [6.428, 9.352, 3.435], [11.059, 10.628, 3.768], [1.425, 1.875, 11.562], [8.5, 10.367, 4.592], [0.875, 2.872, 9.192], [10.324, 0.894, 2.094], [10.556, 3.62, 7.932], [11.072, 10.538, 7.95], [10.469, 8.986, 5.668], [9.749, 6.589, 4.741], [2.915, 11.379, 11.115], [9.942, 0.049, 6.059], [5.62, 2.226, 2.34], [6.058, 1.921, 4.975], [5.513, 2.804, 9.046], [3.368, 1.187, 1.575], [2.974, 9.589, 9.17], [11.217, 6.857, 6.969], [1.739, 3.094, 5.188], [4.8, 5.415, 3.931], [10.681, 1.375, 8.574], [0.957, 4.406, 11.341], [8.28, 8.248, 9.382], [7.767, 5.58, 11.542], [8.207, 1.046, 0.486], [3.272, 3.401, 10.378], [10.128, 4.014, 10.378], [7.042, 0.872, 9.817], [9.161, 6.026, 2.133], [5.685, 0.32, 0.489], [1.078, 11.434, 1.609], [5.279, 6.025, 6.438], [0.268, 5.806, 9.335], [9.122, 5.712, 8.707], [2.511, 0.477, 8.499], [3.155, 9.203, 6.582], [0.778, 10.685, 10.095], [11.391, 8.32, 9.204], [4.748, 0.814, 7.188], [6.0, 11.003, 5.475], [7.392, 10.21, 11.04], [3.032, 2.799, 7.166], [8.637, 7.522, 6.923], [7.216, 6.474, 3.825], [4.985, 11.437, 3.04], [0.777, 1.214, 3.778], [5.677, 4.487, 11.083], [8.861, 8.361, 3.047], [8.062, 3.222, 8.89], [4.421, 5.191, 8.868]], "Si": [[0.39, 7.077, 8.371], [7.082, 0.188, 11.267], [3.194, 1.16, 7.185], [10.026, 7.483, 6.075], [9.375, 4.136, 8.936], [11.156, 9.893, 9.432], [6.26, 5.307, 3.236], [2.318, 10.961, 9.675], [6.024, 0.856, 6.2], [4.92, 0.867, 1.812], [5.207, 6.314, 8.025], [8.548, 9.127, 10.711], [6.685, 2.379, 3.552], [8.188, 6.989, 8.383], [4.12, 5.891, 5.319], [6.934, 2.067, 8.748], [8.759, 6.817, 3.481], [0.008, 0.202, 2.783], [10.036, 10.403, 5.034], [5.345, 10.334, 4.139], [9.004, 6.465, 0.576], [1.374, 1.518, 5.219], [1.679, 3.143, 10.594], [4.722, 3.958, 9.871], [3.12, 8.47, 8.032], [11.278, 5.138, 10.684], [7.987, 9.677, 3.24], [8.733, 0.683, 1.968], [2.157, 0.632, 0.672], [10.911, 0.402, 7.3]]}}, "structure_relaxed_by_dft": {"cubic_cell_side_angstrom": 11.601, "positions_angstrom": {"B": [[2.617, 3.59, 6.114], [11.276, 2.63, 8.567], [6.513, 5.131, 0.34], [3.517, 8.655, 5.384]], "O": [[3.054, 4.852, 5.91], [6.094, 5.363, 1.627], [8.316, 10.712, 2.049], [4.029, 9.467, 4.424], [3.402, 7.312, 5.159], [0.442, 1.219, 6.518], [7.034, 3.94, 3.654], [2.687, 0.675, 5.697], [6.714, 6.403, 8.52], [10.478, 6.225, 11.56], [7.143, 1.371, 7.267], [8.001, 1.517, 3.148], [9.884, 10.01, 10.438], [8.663, 8.042, 0.326], [1.945, 7.366, 8.071], [4.522, 7.745, 8.244], [6.424, 9.345, 3.419], [11.053, 10.626, 3.769], [1.421, 1.866, 11.545], [8.492, 10.371, 4.579], [0.873, 2.871, 9.183], [10.324, 0.897, 2.096], [10.544, 3.619, 7.929], [11.049, 10.529, 7.957], [10.456, 8.981, 5.665], [9.744, 6.577, 4.743], [2.921, 11.371, 11.116], [9.925, 0.049, 6.061], [5.614, 2.24, 2.342], [6.048, 1.917, 4.971], [5.506, 2.807, 9.026], [3.363, 1.2, 1.572], [2.977, 9.584, 9.162], [11.211, 6.851, 6.97], [1.722, 3.095, 5.208], [4.801, 5.401, 3.926], [10.669, 1.374, 8.573], [0.961, 4.399, 11.339], [8.281, 8.252, 9.386], [7.761, 5.583, 11.526], [8.209, 1.051, 0.479], [3.271, 3.389, 10.362], [10.124, 4.008, 10.377], [7.036, 0.877, 9.807], [9.147, 6.017, 2.131], [5.682, 0.338, 0.487], [1.082, 11.426, 1.612], [5.295, 5.99, 6.433], [0.27, 5.798, 9.334], [9.118, 5.718, 8.717], [2.516, 0.482, 8.503], [3.118, 9.212, 6.57], [0.784, 10.676, 10.089], [11.38, 8.314, 9.202], [4.755, 0.797, 7.188], [6.004, 10.991, 5.465], [7.384, 10.213, 11.035], [3.049, 2.799, 7.167], [8.632, 7.522, 6.923], [7.21, 6.475, 3.828], [4.992, 11.439, 3.03], [0.779, 1.213, 3.782], [5.673, 4.472, 11.077], [8.863, 8.355, 3.049], [8.054, 3.226, 8.884], [4.418, 5.2, 8.87]], "Si": [[0.391, 7.071, 8.372], [7.077, 0.198, 11.259], [3.205, 1.159, 7.189], [10.022, 7.477, 6.073], [9.367, 4.14, 8.936], [11.147, 9.886, 9.44], [6.263, 5.301, 3.233], [2.324, 10.956, 9.674], [6.028, 0.847, 6.194], [4.915, 0.881, 1.81], [5.211, 6.31, 8.015], [8.541, 9.128, 10.719], [6.684, 2.378, 3.553], [8.185, 6.995, 8.387], [4.127, 5.881, 5.316], [6.929, 2.071, 8.737], [8.756, 6.81, 3.482], [0.013, 0.202, 2.785], [10.027, 10.4, 5.032], [5.344, 10.33, 4.126], [8.995, 6.462, 0.574], [1.368, 1.516, 5.226], [1.678, 3.138, 10.582], [4.718, 3.957, 9.86], [3.113, 8.472, 8.017], [11.276, 5.133, 10.685], [7.984, 9.671, 3.229], [8.734, 0.683, 1.962], [2.156, 0.631, 0.671], [10.894, 0.398, 7.304]]}}, "run_times": ["melt and quench on the learned potential PET-MAD-S 1.6 (with VASP's single points, to correct its pressure), 6 runs (98 to 103 atoms): 5,061 to 5,842 s each on 4 vCPUs (AMD EPYC).", "r²SCAN+rVV10 relaxation in VASP, 6 runs (98 to 103 atoms): 313 to 524 s each on 16 vCPUs (AMD EPYC).", "r²SCAN response to a field in VASP, 4 runs (98 to 103 atoms): 1,167 to 2,490 s each on 16 vCPUs (AMD EPYC).", "r²SCAN response to a field in VASP (again, by damped steps, as the Born charges had missed their sum rule), 3 runs (98 to 103 atoms): 1,709 to 2,209 s each on 16 vCPUs (AMD EPYC).", "r²SCAN+rVV10 force constants in VASP, 4 runs (98 to 103 atoms): 345 to 675 s each on 16 vCPUs (AMD EPYC, Intel Xeon).", "r²SCAN+rVV10 elastic constants in VASP, 6 runs (98 to 103 atoms): 654 to 1,177 s each on 16 vCPUs (AMD EPYC).", "HSE06 levels in VASP, 4 runs (98 to 103 atoms): 109 to 163 s each on 16 vCPUs (AMD EPYC, Intel Xeon).", "r²SCAN optical spectrum in VASP, 4 runs (98 to 103 atoms): 344 to 660 s each on 16 vCPUs (AMD EPYC, Intel Xeon)."]}